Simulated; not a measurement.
{"formula": "Zr3Fe4As4", "space_group": "Pm", "property": "plasma frequency and Fermi velocity", "method": {"name": "r²SCAN", "program": "The DFT code and BoltzTraP2 26.3.1", "known_error": "In our tests on 28 metals, its plasma frequencies missed the measured ones by 13% in the median and were mostly too high, most of all in the magnets Fe and FeSn, at 1.7 and 2.6 times the measured."}, "notes": ["BoltzTraP2 interpolated the bands from 2976 irreducible k-points. The sums over the Fermi surface are at 300 K, without spin–orbit coupling. The plasma frequency is Drude's, unscreened. All electrons are taken to have one mean free path λ, which isn't calculated. Correlations that make electrons heavier are left out.", "These are the figures of the magnetic order that is given, and can change much with that order.", "The remaining notes are on the crystal's structure and ground state.", "r²SCAN puts the magnetic metals Cr, Fe and Co too low in energy beside many of their compounds, so one that has been made can seem unstable, most of all where that element is among its competing phases.", "r²SCAN can give a metal moments that are too large, or that the real one lacks, and can choose the wrong order."], "caution": "Some of these results are doubtful; see the notes after them.", "structure": {"cell": {"a": 6.549, "b": 3.722, "c": 7.633, "beta": 89.94}, "sites": [["Zr", "1a", 0, 0, 0], ["Zr", "1a", 0.4917, 0, 0.8404], ["Zr", "1b", 0.5833, 0.5, 0.4938], ["Fe", "1a", 0.4387, 0, 0.2258], ["Fe", "1a", 0.9173, 0, 0.6165], ["Fe", "1b", 0.1756, 0.5, 0.717], ["Fe", "1b", 0.6698, 0.5, 0.1235], ["As", "1a", 0.2749, 0, 0.5184], ["As", "1a", 0.8136, 0, 0.3076], ["As", "1b", 0.2941, 0.5, 0.0512], ["As", "1b", 0.7977, 0.5, 0.8076]], "relaxed_in": "r²SCAN", "starting_structure": "a calculated one from the Open Quantum Materials Database"}, "values": {"plasma_frequency_eV": 1.02, "rms_fermi_velocity_1e5_m_per_s": 1.61, "resistivity_times_mean_free_path_1e-16_ohm_m2": 81.8, "lowest_plasma_frequency_eV": 0.76, "highest_plasma_frequency_eV": 1.17, "resistivity_times_mean_free_path_along_best_axis_1e-16_ohm_m2": 64.5, "resistivity_times_mean_free_path_along_worst_axis_1e-16_ohm_m2": 128}, "ground_state": {"method": "r²SCAN", "program": "dft", "energy_above_hull_meV_per_atom": 104, "magnetic_order": "antiferromagnetic"}, "notes_on_the_results": {"notes": ["The plasma frequency is 1.17 eV along b, 1.08 at 12° from the normal to the bc plane and 0.76 at 12° from c, with a root mean square of 1.02. On their own k-mesh, these sums have 0.26 states per eV and atom at the Fermi level.", "The resistivity times λ is 64.5 × 10⁻¹⁶ Ω m² along b, 74.8 at 11° from the normal to the bc plane and 128 at 11° from c, with a harmonic mean of 81.8.", "In this method it has few carriers, whose number rests on a slight overlap of the bands, so these figures are only rough."]}, "run_times": {"this_property": ["r²SCAN single point with band energies, 18 runs (22 atoms, 240 k-points, spin-polarised): from 1.8 min (bands at 65 k-points) to 9.4 min (bands at 372 k-points) on 16 vCPUs, summing to 87 min.", "BoltzTraP2, band interpolation and Boltzmann transport, 5 runs (22 atoms, 16 bands): from 3 s (65 irreducible k-points) to 52 s (2,976 irreducible k-points) on 4 vCPUs, summing to 69 s.", "Together these used 23 vCPU-hours."]}}